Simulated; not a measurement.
{"property": "formation energy and charge levels of a defect in a 2D semiconductor or insulator", "host": "monolayer MoS₂ (2H)", "formula": "MoS2", "defect": "Re on a site of Mo beside Cl on a site of S", "symbol": "Re_Mo–Cl_S", "series": ["Atoms on a site of Mo, beside Cl on a site of S, in monolayer MoS₂, with what is put in changing", "Monolayers with Re on the site of a cation beside Cl on the site of an anion, with the host changing"], "method": "Plane-wave PAW DFT in our DFT code, on a free-standing monolayer that repeats only in its plane, with no symmetry and no vibrations. r²SCAN+rVV10 made 84 rough relaxations in a cell of 48 sites at one k-point, from different sites, remade bonds, random moves and net spins, and from the lowest neutral shapes among 120 relaxations in a learned potential. The search had no starts from the learned potential PET-MAD. In 3,051 other cases its starts gave a neutral form over 0.1 eV (4% of a typical gap) below the other first starts' in 1.0%, and such a form of another defect in 2.4%. That test covered only neutral states. r²SCAN+rVV10 relaxed the lowest few at each charge in the main cell of 108 sites at Γ, and HSE06, which has no dispersion here, relaxed the lowest few of those, and each charge's shape at the next. r²SCAN+rVV10 also tried HSE06's lowest. rev-vdW-DF2 relaxed only r²SCAN+rVV10's lowest, or failing that HSE06's. Each of these three functionals has its own lattice, which is held. Forces were brought under 0.025 eV/Å. The charges from −2 to +2 were tried. The screened hybrid is a single point on HSE06's structure. It is r²SCAN with a share of exact exchange that follows the sheet's calculated screening, from 6% at short range to 100% at long range. Spin–orbit coupling is only in the values that name it, which are single points with any moment along the normal. Each listed charge's lowest state in the main cell was tested by our DFT code's search for lower electronic states. A charged cell is corrected to a lone defect by our own form of the dielectric-slab correction (after Komsa and others, Phys. Rev. X 4, 031044), with r²SCAN+rVV10's static polarisabilities and the far atoms' potentials.", "lab_check_and_known_error": "This kind missed its lab check for levels, sites and ionisation energies, and passed it for the type of doping. The levels were measured by tunnelling in Mo and W dichalcogenides on substrates, while these sheets are free, and are themselves uncertain by 0.1 to 0.35 eV. With spin–orbit shifts added, HSE06's one-electron levels missed 21 measured depths by 0.30 eV on average (14% of the gap, against a mark of 10%), mostly by being shallower, and ordered 87% of clearly different pairs rightly. Its charge transition levels missed 12 by 0.29 eV (15%), the screened hybrid's by 0.27 (14%), and both ordered only 55% rightly. HSE06 had the measured type of doping in 24 of 26 cases, and the site, shape or spin in 10 of 14, some of them measured on thicker crystals, and two hosts' ionisation energies missed by 3% on average. Before doubtful measurements were set aside those were 25 of 29, 10 of 15 and, for three hosts, 6%. No formation energy was checked against a measurement. In r²SCAN+rVV10, and mostly in Mo and W dichalcogenides, a cell about twice as large moved formation energies and levels by 0.02 eV on average (under 1% of the mean energy or gap), though a shallow carrier's can move by 0.2. In that functional VASP repeated 49 formation energies to 0.02 eV on average (0.7% of their mean size), and 99 levels to under 0.01 eV (0.3% of the gap). In 59 cases from across this kind, a search with three times the starts found an HSE06 state that was over 0.1 eV lower (4% of a typical gap) at 10 of 195 charges, by up to 0.85 eV, though at none in a Mo or W dichalcogenide.", "definitions": "A defect counts as named while its guests stay near their sites and no other atom leaves its own by most of a bond. Other defects of the same atoms, such as swaps, weren't searched in full. Charge transition levels are thermodynamic, between the lowest shapes and spins found at each charge, and include the weakly screened energy of charging a sheet in vacuum. Of the band gaps, only the screened hybrid's and G₀W₀'s have that energy too, so a level just beyond another method's edge (a negative depth) can be inside a free sheet's gap. The screened hybrid's depths can be a few tenths of an eV too large, as its gap is mostly wider than G₀W₀'s and lacks spin–orbit coupling. A substrate or a dielectric would narrow the gap, and make donors and acceptors shallower. A carrier spreads over the cell if its mean weight on the outer half of the atoms is over 60% of that on all. A charge that is only such a carrier isn't counted, and a method that doesn't hold a charge has no value for its levels. A defect that is positive at mid-gap acts as a donor, and one that is negative as an acceptor, while a neutral one may still be a deep trap. There two charges are given where a level lies within 0.1 eV, and a neutral defect's spread carrier counts as given up. The screening length is 2π times the in-plane polarisability. One-electron levels are Kohn–Sham eigenvalues above that method's valence band, aligned by the far atoms with no charge correction. They're among the ten bands on either side of the last filled one, less those that spread over the cell. Without spin or spin–orbit coupling each holds two electrons. HSE06's solid reservoirs have r²SCAN+rVV10's cells, which are scaled to its own minimum unless they hold layers, chains or molecules. In a limit that is rich in one of the host's elements, the monolayer sets the other's, and no further compound is considered. A method in which the monolayer is unstable against its elements has no such limits. Heights count from the bent sheet, and nearest atoms are in Å from the defect's middle, with z along the normal. Moments are Hirshfeld's. A small v is a vacancy.", "notes": ["HSE06 suits metals poorly, so its formation energies that rest on metallic Re are less sure, though the levels don't rest on that. In HSE06, r²SCAN+rVV10 and rev-vdW-DF2 that metal has a cohesion of about 6.8, 8.0 and 8.1 eV an atom.", "In HSE06 the level to the charge -2 lies well inside the conduction band, and isn't listed.", "In HSE06 the charge +2 is stable over less than 0.15 eV, which is within the method's error.", "In the screened hybrid the charge -1 is stable over less than 0.15 eV, which is within the method's error."], "host_values": {"lattice_constants_Å": {"HSE06": [3.15], "r²SCAN+rVV10": [3.172], "rev-vdW-DF2": [3.17]}, "bonds_in_HSE06_Å": {"Mo–S": [2.39]}, "band_gap_eV": {"HSE06": 2.22, "screened hybrid": 2.75, "r²SCAN+rVV10": 1.77, "rev-vdW-DF2": 1.73, "r²SCAN+rVV10 with spin–orbit coupling": 1.73, "G₀W₀ from r²SCAN, on HSE06's structure": 2.49}, "valence_band_from_the_vacuum_eV": {"HSE06": -6.38, "screened hybrid": -6.66, "r²SCAN+rVV10": -6.16, "rev-vdW-DF2": -6.16, "r²SCAN+rVV10 with spin–orbit coupling": -6.12}, "static_screening_length_in_r²SCAN+rVV10_Å": 42.2, "formation_energy_eV_per_formula_unit": {"HSE06": -2.92, "r²SCAN+rVV10": -2.78, "rev-vdW-DF2": -2.68}}, "formation_energy_when_neutral_eV": {"from hcp Re, Cl₂ gas, bcc Mo and α-S": {"HSE06": 2.64, "r²SCAN+rVV10": 2.44, "rev-vdW-DF2": 2.42}, "on the two limits": "They are lower bounds, since a guest's own compounds with the host's elements may form first, which can raise them by several eV.", "Mo-rich, with Re from hcp Re and Cl from Cl₂ gas": {"HSE06": 1.18, "r²SCAN+rVV10": 1.05, "rev-vdW-DF2": 1.08}, "S-rich, with Re from hcp Re and Cl from Cl₂ gas": {"HSE06": -0.28, "r²SCAN+rVV10": -0.33, "rev-vdW-DF2": -0.26}}, "energy_to_part_it_into_its_two_neutral_defects_eV": {"HSE06": 0.58, "r²SCAN+rVV10": 0.5, "rev-vdW-DF2": 0.64}, "charge_with_the_Fermi_level_at_mid_gap": {"HSE06": "+1 or 0", "screened hybrid": "+1 or 0", "r²SCAN+rVV10": "+1 or 0", "rev-vdW-DF2": "0"}, "charges_stable_within_the_gap": {"HSE06": [2, 1, 0], "screened hybrid": [2, 1, 0, -1]}, "charge_transition_levels": [{"transition": "(+2/+1)", "from_the_vacuum_eV": {"HSE06": -6.24, "screened hybrid": -6.25, "r²SCAN+rVV10": -6.26, "rev-vdW-DF2": -6.24, "r²SCAN+rVV10 with spin–orbit coupling": -6.27}, "above_the_valence_band_eV": {"HSE06": 0.13, "screened hybrid": 0.41, "r²SCAN+rVV10": -0.1, "rev-vdW-DF2": -0.08, "r²SCAN+rVV10 with spin–orbit coupling": -0.14}, "below_the_conduction_band_eV": {"HSE06": 2.09, "screened hybrid": 2.35, "r²SCAN+rVV10": 1.87, "rev-vdW-DF2": 1.81, "r²SCAN+rVV10 with spin–orbit coupling": 1.87}}, {"transition": "(+1/0)", "from_the_vacuum_eV": {"HSE06": -5.32, "screened hybrid": -5.3, "r²SCAN+rVV10": -5.33, "rev-vdW-DF2": -5.47, "r²SCAN+rVV10 with spin–orbit coupling": -5.34}, "above_the_valence_band_eV": {"HSE06": 1.05, "screened hybrid": 1.36, "r²SCAN+rVV10": 0.83, "rev-vdW-DF2": 0.69, "r²SCAN+rVV10 with spin–orbit coupling": 0.78}, "below_the_conduction_band_eV": {"HSE06": 1.17, "screened hybrid": 1.4, "r²SCAN+rVV10": 0.93, "rev-vdW-DF2": 1.04, "r²SCAN+rVV10 with spin–orbit coupling": 0.94}}, {"transition": "(0/-1)", "caution": "Some of these results are doubtful; see the notes after them.", "from_the_vacuum_eV": {"HSE06": -4.01, "screened hybrid": -4.04, "r²SCAN+rVV10": -4.05, "rev-vdW-DF2": -4.09, "r²SCAN+rVV10 with spin–orbit coupling": -4.05}, "above_the_valence_band_eV": {"HSE06": 2.36, "screened hybrid": 2.62, "r²SCAN+rVV10": 2.11, "rev-vdW-DF2": 2.07, "r²SCAN+rVV10 with spin–orbit coupling": 2.08}, "below_the_conduction_band_eV": {"HSE06": -0.14, "screened hybrid": 0.13, "r²SCAN+rVV10": -0.34, "rev-vdW-DF2": -0.34, "r²SCAN+rVV10 with spin–orbit coupling": -0.35}, "notes_on_the_results": {"caution": ["At the charge -1 the carrier is lower when spread over the cell in r²SCAN+rVV10, where a higher state that holds it is counted."]}}], "agreement_of_the_methods": "HSE06, r²SCAN+rVV10 and rev-vdW-DF2 agree on the sign of the formation energy from the elements, and span 0.22 eV, or 8% of the largest. HSE06, screened hybrid, r²SCAN+rVV10 and rev-vdW-DF2 agree on its charge at mid-gap, though a level lies close to there. From the vacuum, the 4 functionals' (+2/+1) levels span 0.02 eV, or 1% of HSE06's gap. From the vacuum, the 4 functionals' (+1/0) levels span 0.17 eV, or 8% of HSE06's gap. From the vacuum, the 4 functionals' (0/-1) levels span 0.08 eV, or 4% of HSE06's gap.", "states": [{"charge": 2, "method": "HSE06", "net_spin_μB": 0, "structure": "One Re lies on a site of Mo, with 5 S at 2.37 Å, 1 Cl at 2.43 Å and 6 Mo at 3.13 (×4) and 3.19 (×2) Å. One Cl lies 0.07 Å outwards from a site of S, with 1 Re at 2.43 Å and 2 Mo at 2.46 Å. The two sites are 2.38 Å apart. The Re and the Cl are 2.43 Å apart.", "Bader_charges_e": ["Re +1.03", "Cl -0.47"], "one_electron_levels_in_the_gap_eV": {"HSE06": ["1.72: empty, 43% on Mo, 26% on Re, 24% on S, 7% on Cl", "1.89: empty, 54% on Mo, 28% on S, 13% on Re, 6% on Cl", "2.01: empty, 45% on Mo, 27% on S, 23% on Re, 5% on Cl"], "r²SCAN+rVV10 with spin–orbit coupling": ["1.11 (×2): empty", "1.32 (×2): empty", "1.47 (×2): empty", "1.67 (×2): empty"]}, "charge_correction_eV": 3.05, "nearest_atoms": ["Re 0.00 -0.91 0.04", "Cl 0.00 0.91 1.65", "S 0.00 0.92 -1.46", "S 1.54 -1.79 -1.52", "S -1.54 -1.79 -1.52", "S 1.57 -1.81 1.57", "S -1.57 -1.81 1.56", "Mo -1.60 1.85 0.04", "Mo 1.60 1.85 0.04", "Mo 3.13 -0.88 0.02", "Mo -3.13 -0.88 0.02", "Mo 1.57 -3.62 0.02", "Mo -1.57 -3.62 0.02", "S -1.59 3.68 1.57", "S 1.59 3.68 1.57", "S 3.18 0.94 1.57", "S -3.18 0.94 1.57"]}, {"charge": 1, "method": "HSE06", "net_spin_μB": 1, "structure": "One Re lies 0.10 Å along the normal and 0.09 Å sideways from a site of Mo, with 5 S at 2.34 (×3) and 2.37 (×2) Å, 1 Cl at 2.84 Å and 6 Mo at 3.08 (×2), 3.14 (×2) and 3.24 (×2) Å. One Cl lies 0.25 Å outwards and 0.18 Å sideways from a site of S, with 2 Mo at 2.47 Å and 1 Re at 2.84 Å. The two sites are 2.39 Å apart. The Re and the Cl are 2.84 Å apart.", "largest_moments_μB": ["Re 0.67", "Cl 0.12", "Mo 0.06", "Mo 0.06"], "Bader_charges_e": ["Re +1.01", "Cl -0.51"], "one_electron_levels_in_the_gap_eV": {"HSE06": ["0.40: up, filled, 35% on Re, 28% on S, 23% on Mo, 13% on Cl", "2.05: up, empty, 62% on Mo, 25% on S, 9% on Re", "1.95: down, empty, 34% on Mo, 32% on Re, 25% on S, 9% on Cl"], "r²SCAN+rVV10 with spin–orbit coupling": ["0.51: filled", "1.34: empty", "1.52: empty", "1.56: empty"]}, "charge_correction_eV": 0.76, "nearest_atoms": ["Re 0.00 -1.04 -0.09", "Cl 0.00 1.04 1.84", "S 0.00 0.85 -1.44", "S 1.59 -1.88 -1.58", "S -1.59 -1.88 -1.58", "Mo -1.58 1.78 0.09", "Mo 1.58 1.78 0.09", "S 1.54 -1.86 1.51", "S -1.54 -1.86 1.51", "S -1.60 3.63 1.59", "S 1.59 3.63 1.59", "Mo 1.58 -3.69 -0.03", "Mo -1.58 -3.69 -0.03", "Mo 3.14 -0.95 0.01", "Mo -3.14 -0.95 0.01", "S 3.17 0.85 1.59", "S -3.17 0.85 1.59"]}, {"charge": 0, "method": "HSE06", "net_spin_μB": 0, "structure": "One Re lies 0.21 Å along the normal and 0.12 Å sideways from a site of Mo, with 5 S at 2.30, 2.32 (×2) and 2.37 (×2) Å and 6 Mo at 3.06 (×2), 3.15 (×2) and 3.26 (×2) Å. One Cl lies 0.41 Å outwards and 0.33 Å sideways from a site of S, with 2 Mo at 2.50 Å. The two sites are 2.39 Å apart. The Re and the Cl are 3.17 Å apart.", "Bader_charges_e": ["Re +0.95", "Cl -0.54"], "one_electron_levels_in_the_gap_eV": {"HSE06": ["0.86: filled, 44% on Re, 27% on S, 20% on Mo, 9% on Cl"], "r²SCAN+rVV10 with spin–orbit coupling": ["0.92 (×2): filled"]}, "nearest_atoms": ["Re 0.00 -1.13 -0.22", "Cl 0.00 1.13 2.00", "S -1.50 -1.90 1.45", "S 1.50 -1.90 1.45", "Mo -1.55 1.71 0.12", "Mo 1.55 1.71 0.12", "S 0.00 0.81 -1.45", "S 1.64 -1.95 -1.64", "S -1.64 -1.95 -1.64", "S -1.60 3.58 1.60", "S 1.60 3.58 1.60", "Mo 1.58 -3.75 -0.07", "Mo -1.58 -3.75 -0.07", "Mo 3.14 -1.02 -0.01", "Mo -3.14 -1.02 -0.01", "S 3.16 0.77 1.59", "S -3.16 0.77 1.59"], "next_states_found": [{"higher_by_eV": {"HSE06": 0.37}, "net_spin_μB": 2, "structure": "One Re lies 0.09 Å along the normal and 0.19 Å sideways from a site of Mo, with 5 S at 2.34 (×2) and 2.37 (×3) Å, 1 Cl at 2.86 Å and 6 Mo at 3.01 (×2), 3.16 (×2) and 3.35 (×2) Å. One Cl lies 0.25 Å outwards and 0.12 Å sideways from a site of S, with 2 Mo at 2.52 Å and 1 Re at 2.86 Å. The two sites are 2.39 Å apart. The Re and the Cl are 2.86 Å apart."}]}, {"charge": -1, "method": "HSE06", "net_spin_μB": 1, "structure": "One Re lies 0.18 Å along the normal and 0.10 Å sideways from a site of Mo, with 5 S at 2.31 (×2), 2.33 and 2.36 (×2) Å and 6 Mo at 3.08 (×2), 3.16 (×2), 3.22 and 3.24 Å. One Cl lies 0.69 Å outwards and 0.37 Å sideways from a site of S, with 2 Mo at 2.54 and 2.99 Å. The two sites are 2.39 Å apart. The Re and the Cl are 3.32 Å apart.", "largest_moments_μB": ["Mo 0.73", "Cl 0.08", "Mo 0.08", "Re 0.07", "Mo -0.05"], "Bader_charges_e": ["Re +0.92", "Cl -0.59"], "one_electron_levels_in_the_gap_eV": {"HSE06": ["0.97: up, filled, 41% on Re, 27% on S, 22% on Mo, 11% on Cl", "1.20: up, filled, 56% on Mo, 25% on S, 11% on Cl, 8% on Re", "0.01: down, filled, 56% on Mo, 40% on S", "1.04: down, filled, 43% on Re, 27% on S, 20% on Mo, 10% on Cl"], "r²SCAN+rVV10 with spin–orbit coupling": ["1.02: filled", "1.08: filled", "1.37: filled"]}, "charge_correction_eV": 0.79, "nearest_atoms": ["Re 0.11 -1.10 -0.21", "Cl -0.11 1.10 2.26", "Mo -1.42 1.70 0.16", "S -1.38 -1.88 1.45", "S 1.62 -1.86 1.45", "S 0.09 0.82 -1.49", "S 1.74 -1.94 -1.64", "S -1.53 -1.93 -1.63", "Mo 1.70 1.72 -0.04", "S -1.48 3.59 1.60", "S -3.07 0.78 1.60", "Mo 1.69 -3.73 -0.06", "Mo -1.47 -3.73 -0.06", "S 1.70 3.52 1.55", "S 3.24 0.79 1.54", "Mo -3.03 -1.01 0.00", "Mo 3.26 -1.01 -0.04"], "next_states_found": [{"higher_by_eV": {"HSE06": 0.05}, "net_spin_μB": 1, "structure": "One Re lies 0.20 Å along the normal and 0.12 Å sideways from a site of Mo, with 5 S at 2.32 (×3) and 2.36 (×2) Å and 6 Mo at 3.06 (×2), 3.17 (×2) and 3.27 (×2) Å. One Cl lies 0.48 Å outwards and 0.34 Å sideways from a site of S, with 2 Mo at 2.60 Å. The two sites are 2.39 Å apart. The Re and the Cl are 3.22 Å apart."}, {"higher_by_eV": {"HSE06": 0.26}, "net_spin_μB": 3, "structure": "One Re lies 0.13 Å along the normal and 0.29 Å sideways from a site of Mo, with 5 S at 2.33 (×2), 2.36 (×2) and 2.38 Å, 6 Mo at 2.96 (×2), 3.16 (×2) and 3.52 (×2) Å and 1 Cl at 2.98 Å. One Cl lies 0.23 Å outwards and 0.15 Å sideways from a site of S, with 2 Mo at 2.50 Å and 1 Re at 2.98 Å. The two sites are 2.39 Å apart. The Re and the Cl are 2.98 Å apart."}]}], "lowest_neutral_shapes_of_the_search": [{"method": "r²SCAN+rVV10, roughly, in the small cell", "above_the_lowest_eV": 0.0, "net_spin_μB": 0, "structure": "One Re lies 0.21 Å along the normal and 0.13 Å sideways from a site of Mo, with 5 S at 2.32 (×3) and 2.38 (×2) Å and 6 Mo at 3.08 (×2), 3.17 (×2) and 3.29 (×2) Å. One Cl lies 0.40 Å outwards and 0.32 Å sideways from a site of S, with 2 Mo at 2.51 Å. The two sites are 2.40 Å apart. The Re and the Cl are 3.18 Å apart."}, {"method": "r²SCAN+rVV10, roughly, in the small cell", "above_the_lowest_eV": 0.29, "net_spin_μB": 2, "structure": "One Re lies 0.10 Å along the normal and 0.20 Å sideways from a site of Mo, with 5 S at 2.34 (×2), 2.37 (×2) and 2.39 Å, 1 Cl at 2.89 Å and 6 Mo at 3.01, 3.03, 3.15, 3.20, 3.35 and 3.41 Å. One Cl lies 0.25 Å outwards and 0.12 Å sideways from a site of S, with 2 Mo at 2.51 and 2.55 Å and 1 Re at 2.89 Å. The two sites are 2.40 Å apart. The Re and the Cl are 2.90 Å apart."}], "run_times": ["r²SCAN+rVV10 single point in our DFT code (48 atoms): 16 s on 4 vCPUs (AMD EPYC).", "r²SCAN+rVV10 rough relaxations of the search, up to eight in turn, in our DFT code, 20 runs (48 atoms): 69 to 2,571 s each on 4 vCPUs (AMD EPYC 9755).", "relaxations with a learned potential, and not DFT (48 atoms): 6 s on one shared H100.", "r²SCAN+rVV10 single point in our DFT code, 7 runs (108 atoms): 25 to 112 s each on 16 vCPUs (AMD EPYC, AMD EPYC 9755, Intel Xeon 6975P-C).", "r²SCAN+rVV10 relaxation in our DFT code, 11 runs (108 atoms): 60 to 263 s each on 16 vCPUs (AMD EPYC 9755).", "HSE06 single point in our DFT code (108 atoms): 13 s on one H200.", "HSE06 relaxation in our DFT code, 17 runs (108 atoms): 11 to 43 s each on one H100.", "HSE06 search for a lower electronic state in our DFT code, 7 runs (108 atoms): 29 to 110 s each on one H100.", "r²SCAN+rVV10 search for a lower electronic state in our DFT code, 5 runs (108 atoms): 235 to 495 s each on 16 vCPUs (AMD EPYC 9755, Intel Xeon 6975P-C).", "screened hybrid single point in our DFT code (108 atoms): 22 s on one H200.", "screened hybrid single point with a search for a lower electronic state in our DFT code, 5 runs (108 atoms): 29 to 98 s each on one H100.", "rev-vdW-DF2 single point in our DFT code (108 atoms): 21 s on 16 vCPUs (AMD EPYC).", "rev-vdW-DF2 relaxation with a search for a lower electronic state in our DFT code, 5 runs (108 atoms): 72 to 263 s each on 16 vCPUs (AMD EPYC 9755).", "r²SCAN+rVV10 spin–orbit single point in our DFT code (108 atoms): 10 s on one H200.", "r²SCAN+rVV10 spin–orbit single point with a search for a lower electronic state in our DFT code, 5 runs (108 atoms): 16 to 31 s each on one H100."]}